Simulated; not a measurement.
{"formula": "Ta2Mn3Ge", "space_group": "P6_3/mmc", "property": "magnetocrystalline anisotropy and orbital moments", "method": {"name": "r²SCAN with spin–orbit coupling, in the projected form, by second variation, summed by tetrahedra, without the spins' canting", "program": "dft", "known_error": "On 20 ferromagnetic metals in our tests, given their measured structures and orders, it had the measured easy direction for 16 and the anisotropy constant within a factor of two for 10, but another order can reverse its sign. r²SCAN has no unique form for spins that can tilt. On 60 random magnets with small cells, in the DFT code but with smearing, older PAW data and coarser k-meshes, the spin–orbit part in its multicollinear form, which we trust less, differed from the projected form's by a median of 21%, and had the other sign for 6."}, "notes": ["With so heavy an element, second variation can be a third off a self-consistent result.", "The anisotropy is for 0 K, and includes the dipolar energy. We haven't tested the orbital moments against measurements.", "The remaining notes are on the crystal's structure and ground state.", "r²SCAN can give a metal moments that are too large, or that the real one lacks, and can choose the wrong order."], "values": {"anisotropy_constant_MJ_per_m3": 1.69, "anisotropy_energy_meV_per_magnetic_atom": 0.29, "easy_axis": "c", "direction_is_clear_of_the_k_point_error": true, "orbital_moments_μB": {"spins along c": {"Ta": -0.015, "Mn": 0.005}, "spins along a": {"Ta": -0.014, "Mn": 0.014}}}, "structure": {"cell": {"a": 4.943, "c": 7.903}, "sites": [["Ta", "4f", "1/3", "2/3", 0.0651], ["Mn", "6h", 0.8279, 0.6558, 0.25], ["Ge", "2a", 0, 0, 0]], "relaxed_in": "r²SCAN", "starting_structure": "a calculated one, made by putting other elements into a structure from the Materials Project or the Crystallography Open Database and relaxing it with the learned potential PET-OMat"}, "ground_state": {"method": "r²SCAN", "program": "dft", "energy_above_hull_meV_per_atom": 0, "magnetic_order": "antiferromagnetic"}, "notes_on_the_results": {"notes": ["In the calculated order, spins are parallel out to 2.55 Å, and opposed in all of the Mn–Mn pairs at 4.22 Å and in none at 4.28 Å. The real crystal's pattern can be another.", "Spin–orbit coupling is added to the collinear state by second variation. In r²SCAN the spin moments within atomic spheres are Ta ±0.18, Mn ±2.18 μB.", "The easy axis is c. Spins at right angles to it, along a, cost 0.294 meV per magnetic atom more, so K = 1.69 MJ/m³, to within about 0.14 from the k-points and how they are summed.", "In meV per magnetic atom, the energy along a less that along c is made of +0.43 from spin–orbit coupling in second variation with smearing, −0.05 from removing the smearing and −0.09 from the dipolar fields between the atoms (without a sample's shape). Half the change in each element's spin–orbit energy is Ta +0.29, Mn +0.11, Ge +0.04. That splits what two elements cause together equally between them, and would add up to the first part if second order were exact.", "Orbital moments are means over a site's atoms, projected on orthogonalised (Löwdin) atomic orbitals, in second variation, and positive where parallel to the atom's spin.", "The dipolar part is summed over the spin density of the run without spin–orbit coupling. It leaves out each atom's field on itself, taking an atom to be all the points that lie nearest to it.", "In its projected form, r²SCAN sees the spin density only along the direction that is being tested, so a tilt of the spins away from that direction has no exchange field. Symmetry lets the spins cant when they lie along some of these directions. The projected form leaves out the energy of that canting, which can exceed the whole anisotropy, and reverse its sign.", "The finest k-mesh has 8,640 points. The directions' energies are summed on it by tetrahedra, which have no smearing but converge more slowly with the k-mesh. The density, the spin and orbital moments and the elements' shares have a Gaussian smearing of 0.1 eV. The PAW data and the cutoff, of 528 eV, are the defaults of the DFT code."]}, "run_times": {"this_property": ["r²SCAN single point (12 atoms, 320 k-points, spin-polarised): 40 s on 4 vCPUs (Intel Xeon).", "NumPy and SciPy, dipolar sum over the spin density: 8 s on 4 vCPUs (Intel Xeon).", "r²SCAN single point with force-theorem magnetic anisotropy, continued from the converged state, 2 runs (12 atoms, 320 k-points, spin-polarised): 7.0 min (2,560-point k-mesh for the non-self-consistent bands) and 19 min (8,640-point k-mesh for the non-self-consistent bands) on 4 vCPUs (Intel Xeon).", "Together these used 1.8 vCPU-hours."]}}